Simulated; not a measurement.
{"material": "amorphous HfSiO₄", "defect": "Cr in place of Hf", "method": "These results are calculated by density functional theory, in the hybrid HSE06 unless a key names another functional. The film is modelled by 6 periodic cells, with no surface, which were chosen from 8 for a low energy, a wide gap and few dangling bonds. First the learned potential PET-MAD-S 1.6 quenched them from the melt at about 70 K/ps, with springs to keep hot anions from pairing. r²SCAN then aged each by keeping whichever of over 100 local disturbances lowered it, and r²SCAN+rVV10 relaxed it to zero stress. Plain r²SCAN then relaxed its atoms once more. Each site is a random Hf atom of a cell. The film only relaxes about the defect, and isn't melted or annealed with it, so an impurity that was there during growth may be bonded otherwise. Our plane-wave PAW DFT code relaxed each charge at fixed volume and spin, first in r²SCAN (500 eV) from distorted starts and from the neighbouring charges' structures, and then in HSE06 (450 eV) from the best of those, at Γ. Spin–orbit coupling and zero-point motion are left out. Charged cells have Kumagai and Oba's correction, and vertical levels that of Gake et al., both in our own code, with the film's dielectric constants from perturbation theory in r²SCAN, at Γ in one to three of its cells.", "known_error": "In our tests, mostly on vacancies, H and main-group guests in oxides and nitrides, a site's thermodynamic level in HSE06 moved by 0.05 eV in VASP at the same structures (root mean square), by 0.2 in a cell four times as large, and by 0.2 with 60% more starts, which moved a mean of six sites by 0.1. Most hardly moved, and a few by 1 eV or more. Those starts moved HSE06's vertical levels by 0.4 eV, and formation energies in both HSE06 and r²SCAN by 0.2, apart from two sites in Si₃N₄. Where we compared them, HSE06's gaps of such cells lay from about 1.5 eV under measured ones (SiO₂ and AlN) to about 1 over (Nb₂O₅), so whether a level near an edge is in a real film's gap isn't settled.", "check_against_measurements": "In HSE06, eleven vertical levels in amorphous oxides were 0.9 eV from measured absorption, photoemission and detrapping energies (root mean square), which misses our bar of 0.6, though an absorption also has the attraction that these leave out. The error in a change was 1.2 eV, against 2.1 for predicting none. HSE06's thermodynamic levels in two silicate glasses failed against redox potentials in melts: under 80% of pairs were in order, and changes were worse than predicting none. A melt compensates each charge and these cells don't, and the errors follow the defect's charge, by about 1 eV for each unit.", "definitions": "A level is the Fermi level at which two relaxed charges are equal in energy, whatever barrier lies between them. A vertical level keeps the atoms of its first charge, and has no attraction between electron and hole. Each method's edges are its own highest filled and lowest empty levels of the same cell with nothing added. They can be tail states, and they and the film's own traps can lie on the miscoordinated atoms that a fast quench leaves. U is the level at which a charge gains an electron less that at which it loses one. It is given only at sites where every carrier is on or beside the defect, and the spin on the Cr changes in both steps with no bond between anions made or broken, so its mean needn't be the difference of the mean levels. A carrier counts as spread if under about half of it lies in a sphere of 15 atoms' volume. So small a cell can't hold a shallow, hydrogen-like state. A state with no unpaired electron is spin-restricted. Each method has its own state of each charge, which is the lowest that it found, except that one with a spread carrier has to be 0.7 eV lower to count, and one with a carrier trapped elsewhere 0.5 eV. Charges that weren't tried can be lower, as the film itself can trap further carriers. A bond is any contact within 0.45 Å of the covalent radii's sum that no third atom bridges at over 80°. Formation energies have the Fermi level at the method's own valence edge, and exchange atoms with bcc Cr and hcp Hf. They leave out what the glass itself gained, where undoing the defect shows a gain. If the Cr held all the change, its formal valence would be the charge plus 4. An atom's spin or share is that in its Voronoi cell.", "charges_tried": ["+2", "+1", "0", "−1", "−2"], "site": "1 of 6", "place_angstrom": [2.67, 8.62, 6.15], "bonds_of_the_Hf_that_was_there_in_r2scan": "O at 2.08, O at 2.09, O at 2.12, O at 2.14, O at 2.14, O at 2.21, O at 2.37, O at 2.40 Å", "the_host_cells_atoms_by_number_of_bonds_in_r2scan": {"Hf": {"5": 2, "6": 12, "7": 2, "8": 2}, "O": {"2": 36, "3": 31, "4": 5}, "Si": {"4": 17, "5": 1}}, "structure_before_relaxing_made_from_the_r2scan_host": {"lattice_angstrom": [[11.572, 0.355, 0.356], [0.357, 11.033, -0.283], [0.352, -0.285, 11.253]], "positions_angstrom": {"Hf1": [3.25, 3.2, 6.67], "Hf2": [8.77, 5.44, 6.01], "Hf3": [0.59, 6.2, 6.61], "Hf4": [2.84, 6.57, 9.41], "Hf5": [0.67, 9.71, -0.12], "Hf6": [3.5, 2.41, 3.36], "Hf7": [0.32, 1.63, 1.77], "Hf8": [6.57, 3.13, 6.55], "Hf9": [3.47, 0.75, 0.31], "Hf10": [0.49, 3.52, 4.79], "Hf11": [5.27, 6.72, 6.67], "Hf12": [10.59, 7.65, 10.1], "Hf13": [1.68, 0.74, 9.2], "Hf14": [11.48, 4.37, 10.07], "Hf15": [1.31, 0.48, 5.88], "Hf16": [6.05, 4.79, 9.26], "Hf17": [9.54, 1.51, 6.75], "O18": [0.95, 11.45, 3.17], "O19": [2.25, 2.2, 5.0], "O20": [1.36, 9.3, 1.7], "O21": [9.23, 7.22, 6.86], "O22": [10.44, 0.63, 1.52], "O23": [2.72, 4.37, 1.02], "O24": [3.57, 7.61, -0.39], "O25": [12.03, 2.6, 9.55], "O26": [6.79, 7.86, 6.3], "O27": [2.51, 6.87, 7.48], "O28": [1.27, 7.74, 10.05], "O29": [8.77, 8.81, 4.76], "O30": [7.35, 1.3, 6.93], "O31": [4.82, 6.25, 8.56], "O32": [0.79, 5.78, 1.98], "O33": [4.19, 7.6, 5.08], "O34": [7.98, 6.93, 1.69], "O35": [8.7, 7.55, 10.51], "O36": [-0.24, 2.93, 3.08], "O37": [8.14, 6.01, 4.29], "O38": [10.87, 5.4, 5.78], "O39": [4.35, 8.7, 7.47], "O40": [11.38, 2.32, 6.17], "O41": [5.96, 10.83, 7.88], "O42": [2.33, 1.64, 7.45], "O43": [4.88, 3.63, 7.69], "O44": [1.59, -0.82, 7.57], "O45": [10.54, 9.04, 8.75], "O46": [7.94, 2.31, 10.97], "O47": [0.63, 8.27, 6.69], "O48": [7.37, 4.51, 2.29], "O49": [1.61, 0.21, 11.35], "O50": [9.88, 5.38, 2.55], "O51": [4.13, 5.16, 5.46], "O52": [1.75, 9.58, 4.54], "O53": [8.53, -0.8, 2.84], "O54": [9.13, 0.39, 5.13], "O55": [3.86, 10.68, 9.33], "O56": [8.26, 9.83, 7.06], "O57": [7.31, 3.33, 8.68], "O58": [2.26, 4.65, 9.83], "O59": [8.8, 3.46, 6.42], "O60": [4.78, 4.02, 10.45], "O61": [3.35, 6.24, 2.9], "O62": [3.01, 2.12, 10.37], "O63": [1.59, 4.37, 6.51], "O64": [11.44, 6.11, 8.83], "O65": [4.05, 9.95, 0.64], "O66": [9.31, 1.62, 8.73], "O67": [11.15, 5.99, 11.46], "O68": [11.04, 9.53, 3.81], "O69": [12.18, 10.65, 9.55], "O70": [4.76, 1.98, 5.74], "O71": [7.08, 1.96, 2.25], "O72": [11.33, 11.1, 6.94], "O73": [7.05, 5.64, 10.69], "O74": [2.15, 4.15, 3.54], "O75": [9.59, 4.01, 9.84], "O76": [5.38, 1.24, 0.36], "O77": [3.33, -0.32, 5.83], "O78": [6.33, 10.63, 5.29], "O79": [10.3, 9.41, 0.4], "O80": [6.86, 3.3, 4.59], "O81": [6.02, 8.14, 0.68], "O82": [4.99, 3.48, 2.77], "O83": [5.7, 8.91, 9.7], "O84": [4.37, 0.65, 3.6], "O85": [2.46, 1.77, 1.84], "O86": [7.9, 0.17, 0.53], "O87": [1.85, 6.72, 5.0], "O88": [11.48, 3.96, 0.87], "O89": [6.81, 5.27, 6.91], "Si90": [6.59, 3.31, 3.01], "Si91": [7.07, 10.86, 6.71], "Si92": [3.26, 3.67, 10.72], "Si93": [2.26, 5.2, 2.3], "Si94": [9.12, -0.37, 1.41], "Si95": [0.91, 9.81, 3.16], "Si96": [11.12, 5.43, 1.56], "Si97": [4.96, 9.76, 8.54], "Si98": [8.31, 8.41, 6.26], "Si99": [9.52, 10.05, 4.04], "Si100": [4.74, 8.7, -0.11], "Si101": [7.26, 7.19, 0.26], "Si102": [11.75, 9.94, 8.05], "Si103": [6.94, 1.49, 0.7], "Si104": [8.58, 2.77, 9.56], "Si105": [3.35, 6.29, 4.53], "Si106": [4.61, 0.39, 5.17], "Si107": [8.31, 5.74, 2.7], "Cr108": [2.67, 8.62, 6.15]}}, "gap_in_hse06_ev": 5.88, "gap_in_r2scan_ev": 4.72, "levels": [{"charges": "+2/+1", "above_valence_edge_in_hse06_ev": 0.99, "below_conduction_edge_in_hse06_ev": 4.89, "above_valence_edge_in_r2scan_ev": 0.02}, {"charges": "+1/0", "above_valence_edge_in_hse06_ev": 0.97, "below_conduction_edge_in_hse06_ev": 4.91, "above_valence_edge_in_r2scan_ev": 0.67}, {"charges": "0/−1", "above_valence_edge_in_hse06_ev": 1.61, "below_conduction_edge_in_hse06_ev": 4.27, "above_valence_edge_in_r2scan_ev": 1.19}, {"charges": "−1/−2", "above_valence_edge_in_hse06_ev": 4.82, "below_conduction_edge_in_hse06_ev": 1.06, "above_valence_edge_in_r2scan_ev": 4.29}, {"charges": "+2/0", "above_valence_edge_in_hse06_ev": 0.98, "below_conduction_edge_in_hse06_ev": 4.9, "above_valence_edge_in_r2scan_ev": 0.35}], "vertical_levels": [{"from_charge": "+2", "to_charge": "+1", "above_valence_edge_in_hse06_ev": 2.28, "below_conduction_edge_in_hse06_ev": 3.6}, {"from_charge": "+1", "to_charge": "0", "above_valence_edge_in_hse06_ev": 3.42, "below_conduction_edge_in_hse06_ev": 2.45}, {"from_charge": "0", "to_charge": "−1", "above_valence_edge_in_hse06_ev": 2.96, "below_conduction_edge_in_hse06_ev": 2.92}, {"from_charge": "−1", "to_charge": "0", "above_valence_edge_in_hse06_ev": 0.38, "below_conduction_edge_in_hse06_ev": 5.5}, {"from_charge": "−1", "to_charge": "−2", "above_valence_edge_in_hse06_ev": 6.57, "below_conduction_edge_in_hse06_ev": -0.69, "notes_on_hse06": ["Here it lies within the conduction band."]}, {"from_charge": "−2", "to_charge": "−1", "above_valence_edge_in_hse06_ev": 2.87, "below_conduction_edge_in_hse06_ev": 3.01}], "u_by_charge_in_hse06_ev": {"0": 0.64, "−1": 3.21}, "states_in_hse06": [{"charge": "+2", "unpaired_electrons": 2, "lowest_of_the_charges_tried_at_fermi_levels": "below 0.98 eV", "formation_energy_in_r2scan_ev": 4.96, "correction_included_in_hse06_ev": 0.3, "bonds_of_the_added_Cr": "O at 1.84, O at 1.93, O at 1.93, O at 1.95, O at 1.97, O at 2.11, O at 2.11 Å", "new_bonds_between_anions": ["O47–O52 at 1.40 Å"], "atoms_with_most_spin": [{"atom": "Cr108", "spin": 2.09}], "other_minima": [{"uncorrected_energy_over_this_in_hse06_ev": 0.57, "unpaired_electrons": 2, "carriers": "some trapped elsewhere in the film"}, {"uncorrected_energy_over_this_in_hse06_ev": 0.83, "unpaired_electrons": 0}, {"uncorrected_energy_over_this_in_hse06_ev": 0.98, "unpaired_electrons": 0}], "unpaired_electrons_tried_in_either_method": [0, 2], "starts": {"HSE06": 4, "r²SCAN": 17}, "largest_force_ev_per_angstrom": 0.014, "relaxed_positions_of_atoms_that_moved_over_0.15_angstrom": {"Hf5": [0.77, 9.73, 0.05], "Hf6": [3.48, 2.33, 3.51], "Hf7": [0.35, 1.89, 1.58], "Hf9": [3.55, 0.73, 0.44], "Hf10": [0.55, 3.66, 4.84], "Hf12": [10.79, 7.65, 10.14], "Hf13": [1.75, 0.78, 9.36], "Hf15": [1.21, 0.62, 6.08], "O18": [1.22, 11.01, 3.93], "O19": [2.18, 2.31, 5.16], "O20": [1.39, 9.29, 1.87], "O22": [10.59, 0.66, 1.62], "O26": [6.68, 7.83, 6.2], "O27": [2.3, 7.16, 7.46], "O28": [1.33, 7.78, 10.19], "O31": [4.7, 6.2, 8.44], "O33": [3.88, 7.47, 5.26], "O34": [8.06, 6.9, 1.57], "O35": [8.89, 7.62, 10.45], "O36": [-0.15, 2.68, 3.22], "O38": [10.79, 5.37, 5.93], "O40": [11.35, 2.45, 6.29], "O42": [2.38, 1.56, 7.59], "O44": [1.56, -0.99, 7.67], "O45": [11.27, 8.65, 8.29], "O47": [1.1, 8.4, 5.67], "O48": [7.22, 4.59, 2.28], "O51": [4.05, 5.04, 5.5], "O52": [1.81, 8.51, 4.48], "O63": [1.51, 4.35, 6.86], "O68": [11.02, 9.37, 3.95], "O69": [12.09, 10.75, 9.69], "O70": [4.61, 1.86, 5.71], "O73": [7.13, 5.77, 10.49], "O74": [2.12, 3.98, 3.39], "O77": [3.14, -0.52, 5.81], "O78": [6.19, 10.53, 5.35], "O81": [6.13, 8.19, 0.59], "O82": [4.91, 3.34, 2.72], "O84": [4.21, 0.47, 3.63], "O86": [8.04, 0.26, 0.55], "O87": [1.58, 5.94, 4.94], "Si95": [0.93, 9.55, 3.37], "Si101": [7.37, 7.25, 0.14], "Si102": [11.88, 10.14, 8.2], "Si105": [3.15, 6.12, 4.63], "Si106": [4.48, 0.25, 5.19], "Cr108": [2.89, 8.79, 6.26]}}, {"charge": "+1", "unpaired_electrons": 1, "carriers": "on or beside the defect", "formation_energy_in_r2scan_ev": 4.97, "correction_included_in_hse06_ev": -0.08, "bonds_of_the_added_Cr": "O at 1.54, O at 1.79, O at 1.89, O at 1.97, O at 2.04, O at 2.08 Å", "atoms_with_most_spin": [{"atom": "Cr108", "spin": 1.23}, {"atom": "O44", "spin": -0.3, "from_the_added_atom_angstrom": 1.5, "bonds": "Cr at 1.54 Å"}], "other_minima": [{"uncorrected_energy_over_this_in_hse06_ev": 0.39, "unpaired_electrons": 1}, {"uncorrected_energy_over_this_in_hse06_ev": 0.52, "unpaired_electrons": 3}], "unpaired_electrons_tried_in_either_method": [1, 3], "starts": {"HSE06": 3, "r²SCAN": 21}, "largest_force_ev_per_angstrom": 0.034, "relaxed_positions_of_atoms_that_moved_over_0.15_angstrom": {"Hf1": [3.04, 3.27, 6.71], "Hf2": [8.55, 5.57, 6.06], "Hf3": [0.18, 6.02, 6.58], "Hf4": [3.1, 6.48, 9.41], "Hf5": [1.34, 9.34, -0.17], "Hf6": [3.47, 2.8, 3.36], "Hf7": [0.32, 1.93, 1.2], "Hf8": [6.41, 3.15, 6.51], "Hf9": [3.63, 0.89, 0.49], "Hf10": [0.29, 3.42, 4.57], "Hf11": [5.37, 7.14, 6.95], "Hf13": [1.84, 0.8, 9.34], "Hf15": [1.31, 0.53, 5.73], "Hf17": [9.46, 1.63, 6.59], "O18": [1.22, 10.96, 3.61], "O19": [2.12, 2.36, 4.98], "O20": [1.49, 9.07, 1.75], "O21": [9.62, 7.32, 6.68], "O22": [10.44, 1.0, 1.37], "O23": [2.59, 4.56, 0.95], "O24": [3.3, 8.32, -0.59], "O25": [12.1, 2.44, 10.39], "O26": [7.22, 7.51, 6.25], "O27": [3.04, 6.88, 7.51], "O28": [1.31, 7.38, 9.98], "O29": [8.83, 8.83, 4.62], "O30": [7.36, 1.33, 6.58], "O31": [5.19, 6.62, 8.85], "O32": [0.7, 6.16, 1.79], "O33": [4.13, 7.13, 5.28], "O34": [7.79, 6.86, 1.71], "O35": [8.69, 7.65, 10.65], "O36": [-0.28, 2.51, 2.97], "O37": [7.94, 5.93, 4.3], "O38": [10.64, 5.23, 5.68], "O39": [5.15, 8.98, 7.54], "O41": [6.3, 11.19, 8.04], "O42": [2.15, 1.61, 7.56], "O43": [4.68, 3.89, 7.69], "O44": [2.47, -1.65, 7.1], "O46": [8.13, 2.17, 10.95], "O47": [0.78, 8.07, 6.83], "O48": [7.55, 4.35, 2.29], "O49": [1.82, 0.05, 11.39], "O50": [9.86, 5.63, 2.7], "O51": [3.71, 4.47, 4.99], "O52": [2.2, 8.71, 4.4], "O53": [9.07, -0.82, 2.77], "O54": [9.47, 0.23, 5.19], "O55": [4.08, 10.87, 9.38], "O57": [7.17, 3.15, 8.72], "O58": [1.98, 4.6, 9.74], "O59": [8.61, 3.52, 6.32], "O60": [4.35, 4.77, 10.24], "O61": [3.18, 6.24, 2.96], "O62": [3.21, 2.26, 10.43], "O63": [1.29, 4.32, 6.76], "O64": [11.16, 6.12, 8.85], "O65": [4.24, 10.11, 0.89], "O66": [9.26, 1.5, 8.55], "O67": [10.87, 6.03, 11.41], "O68": [11.28, 9.17, 4.02], "O69": [12.87, 10.31, 9.29], "O70": [4.69, 1.98, 6.08], "O72": [11.83, 11.0, 7.03], "O73": [7.22, 5.51, 10.6], "O74": [1.73, 4.24, 3.3], "O75": [9.64, 3.83, 9.62], "O76": [5.54, 1.23, 0.3], "O77": [3.17, -0.06, 5.56], "O78": [6.13, 10.63, 5.35], "O79": [10.75, 9.59, 0.28], "O80": [6.55, 3.3, 4.54], "O81": [5.77, 7.84, 0.55], "O82": [5.03, 3.54, 2.44], "O83": [5.97, 9.28, 9.96], "O84": [4.48, 1.13, 3.67], "O85": [2.46, 1.94, 1.84], "O86": [8.05, 0.05, 0.59], "O87": [1.75, 6.34, 5.22], "O88": [11.38, 4.25, 1.0], "O89": [6.73, 5.25, 7.12], "Si92": [3.11, 3.84, 10.67], "Si93": [2.04, 5.39, 2.21], "Si94": [9.46, -0.27, 1.32], "Si95": [1.19, 9.37, 3.31], "Si96": [10.97, 5.72, 1.58], "Si97": [5.35, 10.07, 8.71], "Si98": [8.54, 8.44, 6.14], "Si99": [9.85, 9.94, 4.01], "Si100": [4.78, 8.93, -0.06], "Si102": [11.87, 9.77, 8.08], "Si103": [7.1, 1.38, 0.7], "Si104": [8.56, 2.62, 9.47], "Si105": [3.21, 5.96, 4.58], "Si106": [4.56, 0.58, 5.18], "Cr108": [2.5, 8.08, 6.05]}}, {"charge": "0", "unpaired_electrons": 2, "carriers": "on or beside the defect", "lowest_of_the_charges_tried_at_fermi_levels": "above 0.98 eV and below 1.61 eV", "formation_energy_in_r2scan_ev": 5.65, "bonds_of_the_added_Cr": "O at 1.81, O at 1.85, O at 1.89, O at 1.90, O at 1.92, O at 1.96 Å", "atoms_with_most_spin": [{"atom": "Cr108", "spin": 1.96}], "other_minima": [{"uncorrected_energy_over_this_in_hse06_ev": 0.4, "unpaired_electrons": 2}], "unpaired_electrons_tried_in_either_method": [0, 2], "starts": {"HSE06": 2, "r²SCAN": 15}, "largest_force_ev_per_angstrom": 0.025, "relaxed_positions_of_atoms_that_moved_over_0.15_angstrom": {"Hf3": [0.7, 6.29, 6.8], "Hf4": [2.98, 6.35, 9.6], "Hf10": [0.49, 3.7, 4.84], "Hf11": [5.14, 6.72, 6.58], "Hf12": [10.76, 7.49, 10.09], "Hf14": [11.38, 4.24, 10.09], "Hf16": [6.04, 4.89, 9.12], "O21": [8.95, 7.16, 6.88], "O23": [2.89, 4.33, 1.07], "O25": [11.94, 2.46, 9.61], "O26": [6.59, 7.87, 6.02], "O27": [2.44, 6.41, 7.74], "O28": [1.33, 7.57, 10.21], "O31": [4.92, 6.46, 8.51], "O32": [0.83, 5.74, 1.83], "O33": [3.77, 7.67, 5.2], "O35": [8.85, 7.46, 10.43], "O38": [10.78, 5.4, 5.93], "O39": [4.25, 8.8, 7.38], "O44": [1.71, -0.64, 7.5], "O45": [11.17, 8.48, 8.3], "O47": [1.4, 8.37, 6.51], "O52": [1.95, 9.75, 4.51], "O53": [8.73, -0.91, 2.84], "O56": [8.12, 9.72, 7.03], "O57": [7.18, 3.25, 8.75], "O58": [1.93, 4.58, 10.07], "O60": [4.35, 4.59, 10.15], "O63": [1.51, 4.27, 6.61], "O64": [11.31, 5.91, 8.86], "O68": [11.15, 9.48, 3.99], "O69": [12.31, 10.44, 9.45], "O81": [6.18, 8.23, 0.55], "O87": [1.51, 6.23, 4.91], "Si98": [8.14, 8.34, 6.16], "Si102": [12.1, 9.83, 7.88], "Si105": [3.08, 6.3, 4.58], "Cr108": [2.98, 9.14, 6.07]}}, {"charge": "−1", "unpaired_electrons": 3, "carriers": "on or beside the defect", "lowest_of_the_charges_tried_at_fermi_levels": "above 1.61 eV and below 4.82 eV", "formation_energy_in_r2scan_ev": 6.84, "correction_included_in_hse06_ev": 0.32, "bonds_of_the_added_Cr": "O at 1.93, O at 1.95, O at 1.96, O at 1.97, O at 1.99, O at 2.01 Å", "atoms_with_most_spin": [{"atom": "Cr108", "spin": 2.79}], "unpaired_electrons_tried_in_either_method": [1, 3], "starts": {"HSE06": 1, "r²SCAN": 18}, "largest_force_ev_per_angstrom": 0.033, "relaxed_positions_of_atoms_that_moved_over_0.15_angstrom": {"Hf3": [0.8, 6.21, 6.75], "Hf4": [3.01, 6.41, 9.55], "Hf11": [5.05, 6.79, 6.63], "Hf16": [6.06, 4.91, 9.13], "O21": [8.96, 7.21, 6.86], "O23": [2.87, 4.36, 1.06], "O24": [3.6, 7.77, -0.35], "O26": [6.57, 7.86, 6.05], "O27": [2.63, 6.29, 7.64], "O31": [4.99, 6.51, 8.59], "O32": [0.83, 5.79, 1.82], "O33": [3.8, 7.69, 5.17], "O38": [10.8, 5.39, 5.92], "O39": [4.21, 8.75, 7.49], "O41": [5.84, 10.87, 7.77], "O44": [1.63, -0.6, 7.49], "O45": [10.79, 8.84, 8.54], "O47": [1.21, 8.26, 6.8], "O56": [8.08, 9.74, 7.02], "O57": [7.18, 3.25, 8.76], "O58": [1.93, 4.64, 10.04], "O60": [4.34, 4.64, 10.15], "O63": [1.5, 4.24, 6.56], "O65": [4.19, 10.04, 0.67], "O69": [12.31, 10.54, 9.5], "O87": [1.56, 6.29, 4.87], "Si92": [3.13, 3.76, 10.73], "Si98": [8.1, 8.36, 6.15], "Si102": [11.96, 9.87, 7.96], "Si105": [3.13, 6.34, 4.55], "Cr108": [2.87, 9.13, 6.09]}}, {"charge": "−2", "unpaired_electrons": 4, "carriers": "on or beside the defect", "lowest_of_the_charges_tried_at_fermi_levels": "above 4.82 eV", "formation_energy_in_r2scan_ev": 11.14, "correction_included_in_hse06_ev": 1.0, "bonds_of_the_added_Cr": "O at 2.00, O at 2.03, O at 2.04, O at 2.06, O at 2.35, O at 2.46 Å", "atoms_with_most_spin": [{"atom": "Cr108", "spin": 3.67}], "other_minima": [{"uncorrected_energy_over_this_in_hse06_ev": 0.74, "unpaired_electrons": 2}], "unpaired_electrons_tried_in_either_method": [0, 2, 4], "starts": {"HSE06": 2, "r²SCAN": 22}, "largest_force_ev_per_angstrom": 0.035, "relaxed_positions_of_atoms_that_moved_over_0.15_angstrom": {"Hf3": [0.77, 6.19, 6.72], "Hf4": [2.97, 6.43, 9.53], "Hf6": [3.51, 2.63, 3.18], "Hf11": [5.15, 6.82, 6.63], "Hf13": [1.68, 0.7, 9.04], "Hf15": [1.52, 0.5, 5.67], "Hf16": [6.03, 4.9, 9.15], "O19": [2.38, 2.3, 4.9], "O21": [9.08, 7.24, 6.85], "O23": [2.88, 4.35, 1.1], "O24": [3.53, 7.89, -0.43], "O26": [6.68, 7.84, 6.05], "O27": [2.58, 6.38, 7.64], "O28": [1.25, 7.59, 10.1], "O31": [5.0, 6.51, 8.59], "O32": [0.84, 5.82, 1.77], "O33": [3.98, 7.65, 5.12], "O34": [7.87, 6.85, 1.76], "O35": [8.68, 7.39, 10.57], "O41": [5.88, 10.89, 7.75], "O42": [2.5, 1.77, 7.49], "O44": [1.59, -0.53, 7.37], "O45": [10.35, 8.97, 8.86], "O47": [0.7, 8.18, 6.97], "O48": [7.61, 4.38, 2.32], "O50": [9.97, 5.51, 2.65], "O56": [8.11, 9.76, 7.01], "O57": [7.2, 3.28, 8.77], "O58": [1.91, 4.66, 10.08], "O60": [4.3, 4.69, 10.17], "O62": [3.14, 2.23, 10.36], "O63": [1.54, 4.22, 6.54], "O64": [11.29, 6.03, 8.84], "O65": [4.21, 10.08, 0.7], "O67": [10.99, 5.89, 11.46], "O69": [12.25, 10.48, 9.45], "O70": [4.91, 2.1, 5.79], "O72": [11.0, 10.86, 7.03], "O73": [6.94, 5.52, 10.78], "O77": [3.45, -0.08, 5.57], "O78": [6.4, 10.75, 5.15], "O82": [5.11, 3.65, 2.77], "O83": [5.78, 9.09, 9.7], "O84": [4.55, 0.98, 3.48], "O87": [1.65, 6.42, 4.91], "Si92": [3.12, 3.77, 10.75], "Si98": [8.19, 8.39, 6.15], "Si102": [11.54, 9.78, 8.09], "Si105": [3.21, 6.34, 4.56], "Si106": [4.76, 0.62, 5.03], "Cr108": [2.86, 8.97, 6.12]}}]}